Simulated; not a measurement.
{"formula": "Bi4CoFe3O12", "space_group": "P1", "property": "electric field gradients and quadrupole couplings", "method": {"name": "r²SCAN+U (U = 2.3 eV on Co and 2.5 eV on Fe)", "program": "dft", "known_error": "In our tests on 74 crystals, none a known magnet or with a U, 83 quadrupole couplings lay typically 10% from the measured ones, but small ones can be far off, and in four salts with nearly degenerate d orbitals Fe's Mössbauer splittings were mostly 1.6 to 3 times too large."}, "notes": ["The gradients are for atoms at rest. Vzz is the tensor's principal value of largest size. A coupling is the size of eQVzz/h, for the isotope's tabulated quadrupole moment Q (Stone, IAEA, INDC(NDS)-0833, 2021, and for Bi arXiv:2503.19488). A site's number counts its element's sites in the structure's order. The gradients are calculated with harder PAW data than usual, which can change the gradients at elements other than Bi by about a tenth.", "Spin–orbit coupling is left out, which can move the gradients at and beside Bi. In our tests it moved some heavy elements' by next to nothing, and Bi's in Bi₂Se₃ by over half.", "The gradients are those of the magnetic state, whose order, uneven filling of the orbitals or slight distortion can give a site a gradient or an asymmetry that the structure's symmetry forbids. Where it makes a site's atoms differ, the largest is given. An NQR line leaves out the hyperfine field of that order, which would split it.", "The remaining notes are on the crystal's structure and ground state.", "In our tests on oxides, the gap in r²SCAN with a U missed measured ones by 0.5 eV on average, and was about as often too wide as too narrow.", "r²SCAN+U can choose the wrong magnetic order, or give one to a crystal that really has none."], "caution": "The crystal's structure or ground state is in some doubt; see the notes after the results.", "values": {"sites": {"Bi1": {"Vzz_1e21_V_per_m2": -36.6, "asymmetry": 0.08, "Vzz_axis": "at 39° to its shortest bond (to O)", "isotope": "209Bi", "quadrupole_coupling_size_MHz": 373, "highest_NQR_line_MHz": 62.2}, "Bi2": {"Vzz_1e21_V_per_m2": -30.4, "asymmetry": 0.09, "Vzz_axis": "at 32° to its shortest bond (to O)", "isotope": "209Bi", "quadrupole_coupling_size_MHz": 310, "highest_NQR_line_MHz": 51.6}, "Bi3": {"Vzz_1e21_V_per_m2": -29.6, "asymmetry": 0.05, "Vzz_axis": "at 37° to its shortest bond (to O)", "isotope": "209Bi", "quadrupole_coupling_size_MHz": 302, "highest_NQR_line_MHz": 50.3}, "Bi4": {"Vzz_1e21_V_per_m2": -35.2, "asymmetry": 0.06, "Vzz_axis": "at 42° to its shortest bond (to O)", "isotope": "209Bi", "quadrupole_coupling_size_MHz": 359, "highest_NQR_line_MHz": 59.8}, "Co": {"Vzz_1e21_V_per_m2": 15.5, "asymmetry": 0.17, "isotope": "59Co", "quadrupole_coupling_size_MHz": 157, "highest_NQR_line_MHz": 33.6}, "Fe1": {"Vzz_1e21_V_per_m2": 2.49, "asymmetry": 0.21}, "Fe2": {"Vzz_1e21_V_per_m2": 2.29, "asymmetry": 0.41}, "Fe3": {"Vzz_1e21_V_per_m2": 2.97, "asymmetry": 0.04}, "O1": {"Vzz_1e21_V_per_m2": -3.63, "asymmetry": 0.24, "isotope": "17O", "quadrupole_coupling_size_MHz": 2.25, "highest_NQR_line_MHz": 0.666}, "O2": {"Vzz_1e21_V_per_m2": -4.26, "asymmetry": 0.21, "isotope": "17O", "quadrupole_coupling_size_MHz": 2.64, "highest_NQR_line_MHz": 0.785}, "O3": {"Vzz_1e21_V_per_m2": -3.33, "asymmetry": 0.79, "isotope": "17O", "quadrupole_coupling_size_MHz": 2.06, "highest_NQR_line_MHz": 0.564}, "O4": {"Vzz_1e21_V_per_m2": -3.36, "asymmetry": 0.23, "isotope": "17O", "quadrupole_coupling_size_MHz": 2.08, "highest_NQR_line_MHz": 0.617}, "O5": {"Vzz_1e21_V_per_m2": -3.4, "asymmetry": 0.42, "isotope": "17O", "quadrupole_coupling_size_MHz": 2.11, "highest_NQR_line_MHz": 0.612}, "O6": {"Vzz_1e21_V_per_m2": -3.34, "asymmetry": 0.37, "isotope": "17O", "quadrupole_coupling_size_MHz": 2.07, "highest_NQR_line_MHz": 0.605}, "O7": {"Vzz_1e21_V_per_m2": -3.22, "asymmetry": 0.31, "isotope": "17O", "quadrupole_coupling_size_MHz": 1.99, "highest_NQR_line_MHz": 0.587}, "O8": {"Vzz_1e21_V_per_m2": -3.73, "asymmetry": 0.23, "isotope": "17O", "quadrupole_coupling_size_MHz": 2.31, "highest_NQR_line_MHz": 0.686}, "O9": {"Vzz_1e21_V_per_m2": -3.64, "asymmetry": 0.21, "isotope": "17O", "quadrupole_coupling_size_MHz": 2.25, "highest_NQR_line_MHz": 0.67}, "O10": {"Vzz_1e21_V_per_m2": -3.63, "asymmetry": 0.28, "isotope": "17O", "quadrupole_coupling_size_MHz": 2.24, "highest_NQR_line_MHz": 0.663}, "O11": {"Vzz_1e21_V_per_m2": -3.39, "asymmetry": 0.1, "isotope": "17O", "quadrupole_coupling_size_MHz": 2.1, "highest_NQR_line_MHz": 0.629}, "O12": {"Vzz_1e21_V_per_m2": -3.55, "asymmetry": 0.66, "isotope": "17O", "quadrupole_coupling_size_MHz": 2.2, "highest_NQR_line_MHz": 0.614}}}, "structure": {"cell": {"a": 5.619, "b": 5.575, "c": 9.668, "alpha": 89.57, "beta": 72.93, "gamma": 60.64}, "sites": [["Bi", "1a", 0, 0, 0], ["Bi", "1a", -0.0147, 0.5096, 0.5091], ["Bi", "1a", 0.4948, 0.2516, 0.7533], ["Bi", "1a", 0.4932, 0.7511, 0.2515], ["Co", "1a", 0.1567, 0.9204, 0.6416], ["Fe", "1a", 0.1558, 0.421, 0.1454], ["Fe", "1a", 0.661, 0.6697, 0.8926], ["Fe", "1a", 0.6531, 0.1712, 0.3932], ["O", "1a", 0.3515, 0.5596, 0.9935], ["O", "1a", 0.3609, 0.8838, 0.7857], ["O", "1a", 0.3432, 0.0462, 0.4931], ["O", "1a", 0.3559, 0.0297, 0.0545], ["O", "1a", 0.3491, 0.5162, 0.5606], ["O", "1a", 0.347, 0.3896, 0.2908], ["O", "1a", 0.8562, 0.341, 0.7414], ["O", "1a", 0.8529, 0.5099, 0.0371], ["O", "1a", 0.8468, 0.8443, 0.2417], ["O", "1a", 0.8471, 0.3713, 0.3065], ["O", "1a", 0.8459, 1, 0.5373], ["O", "1a", 0.8638, 0.8662, 0.803]], "relaxed_in": "r²SCAN+U (U = 2.3 eV on Co and 2.5 eV on Fe)", "starting_structure": "a calculated one from the Alexandria database"}, "ground_state": {"method": "r²SCAN+U", "program": "dft", "energy_above_hull_meV_per_atom": 26, "magnetic_order": "ferrimagnetic", "kind_of_order_is_decided_in_this_method": false}, "notes_on_the_results": {"notes": ["By Löwdin's projections, Bi1's p orbital along the axis of Vzz holds 0.62 electrons, and the two across it 0.53 each on average; Bi2's p orbital along the axis of Vzz holds 0.60 electrons, and the two across it 0.53 each on average; Bi4's p orbital along the axis of Vzz holds 0.61 electrons, and the two across it 0.53 each on average. These counts move charge from anions to cations, so they compare only between sites with like neighbours, and to about 0.03 electron. In our tests an imbalance of under 0.2 electron followed the gradient poorly.", "The remaining notes are on the crystal's structure and ground state.", "The electrons with a U may settle in several states, and this is the lowest that a search found in this cell."]}, "run_times": {"this_property": ["r²SCAN+U single point with electric field gradients (20 atoms, 168 k-points, spin-polarised, 800 eV cutoff): 5.0 min on 16 vCPUs (AMD EPYC).", "r²SCAN+U single point (20 atoms, 168 k-points, spin-polarised): 2.3 min on 16 vCPUs (AMD EPYC).", "Together these used 2.0 vCPU-hours."]}}